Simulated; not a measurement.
{"formula": "BaSc2Si3O10", "space_group": "P2_1/m", "property": "Seebeck coefficient against doping and temperature", "of": {"carriers": "electrons"}, "method": {"name": "Boltzmann equation at a constant relaxation time, on r²SCAN's bands with spin–orbit coupling", "program": "The DFT code and BoltzTraP2 26.3.1", "known_error": "In our only tests with gaps over 1 eV in r²SCAN, on three oxides and TiCoSb, whose gaps reach 2.2 eV, it fell short of all 14 measured coefficients, typically by a third. Our checks add no k-points between the lines that a note describes, so a value can occasionally be off by several times what they show, above all where many bands cross near an edge, as in a supercell."}, "notes": ["Each mass is that of one parabolic band with as many electrons and the same conductivity or Seebeck coefficient.", "The values without an axis are for grains of all orientations side by side. In so low a symmetry the axes are the conductivity's principal ones, which are found anew at each doping and temperature.", "While one sign of carrier conducts, the coefficient depends on how the relaxation time changes with energy, and not on its length. The second set of values has scattering in proportion to the density of states, which in doped crystals missed measurements by more, nearly always falling short, and sometimes had the wrong sign.", "Doping only moves the Fermi level in the static crystal's bands, which is crude at 10²¹ per cm³. Phonon drag and polarons are left out, and whether the crystal can be so doped or so heated isn't calculated.", "The remaining notes are on the crystal's structure and ground state.", "The gap in r²SCAN is typically 20 to 30% too narrow, by our tests."], "caution": "Some of these results are doubtful; see the notes after them.", "structure": {"cell": {"a": 5.281, "b": 11.948, "c": 6.602, "beta": 107.19}, "sites": [["Ba", "2e", 0.2396, 0.25, 0.4758], ["Sc", "4f", 0.1518, 0.6018, 0.1777], ["Si", "2e", 0.427, 0.25, 0.0121], ["Si", "4f", 0.3028, 0.5537, 0.7104], ["O", "2e", 0.1238, 0.25, 0.8614], ["O", "2e", 0.6539, 0.25, 0.8928], ["O", "4f", 0.102, 0.5424, 0.8577], ["O", "4f", 0.1482, 0.6116, 0.4865], ["O", "4f", 0.4566, 0.0608, 0.6989], ["O", "4f", 0.4587, 0.1424, 0.1686]], "relaxed_in": "r²SCAN", "starting_structure": "a measured one from the Crystallography Open Database"}, "values": {"net_doping_per_cm3": [1e+18, 1e+19, 1e+20, 1e+21], "seebeck_coefficient_microvolt_per_K": {"300 K": [-809, -610, -412, -213], "600 K": [-852, -654, -455, -256], "900 K": [-873, -674, -476, -276]}, "seebeck_coefficient_with_scattering_by_density_of_states_microvolt_per_K": {"300 K": [-792, -593, -395, -199], "600 K": [-856, -658, -460, -262], "900 K": [-889, -690, -492, -294]}, "seebeck_coefficient_by_axis_microvolt_per_K": {"best conducting": {"300 K": [-799, -601, -402, -202], "600 K": [-833, -634, -436, -235], "900 K": [-854, -656, -457, null]}, "second": {"300 K": [null, null, null, null], "600 K": [null, null, null, null], "900 K": [null, null, null, null]}, "third": {"300 K": [-848, -649, -451, -252], "600 K": [-881, -683, -484, -284], "900 K": [-895, -697, -498, -298]}}, "conductivity_over_relaxation_time_1e18_per_ohm_m_s": {"300 K": [0.0016, 0.016, 0.16, 1.5], "600 K": [0.0011, 0.011, 0.11, 1.0], "900 K": [null, null, null, null]}, "conductivity_over_relaxation_time_by_axis_1e18_per_ohm_m_s": {"best conducting": {"300 K": [0.0028, 0.028, 0.28, 2.6], "600 K": [0.0016, 0.016, 0.16, 1.5], "900 K": [0.0011, 0.011, 0.11, 1.0]}, "second": {"300 K": [null, null, null, null], "600 K": [null, null, null, null], "900 K": [null, null, null, null]}, "third": {"300 K": [0.0005, 0.005, 0.05, 0.5], "600 K": [0.00043, 0.0043, 0.043, 0.42], "900 K": [0.00035, 0.0035, 0.035, 0.35]}}, "fermi_level_above_the_conduction_band_bottom_eV": {"300 K": [-0.19, -0.13, -0.07, -0.01], "600 K": [-0.43, -0.32, -0.2, -0.07], "900 K": [-0.69, -0.51, -0.33, -0.15]}, "conductivity_mass_in_electron_masses": {"300 K": [17, 17, 17, 18], "600 K": [26, 26, 27, 28], "900 K": [null, null, null, null]}, "seebeck_mass_in_electron_masses": {"300 K": [11, 11, 11, 11], "600 K": [8.0, 8.0, 8.0, 7.7], "900 K": [6.3, 6.3, 6.3, 6.0]}, "highest_power_factor_over_relaxation_time_1e10_W_per_m_K2_s": {"300 K": 7.0, "600 K": 6.7, "900 K": null}, "doping_at_that_power_factor_per_cm3": {"300 K": 1e+21, "600 K": 1e+21, "900 K": null}, "seebeck_coefficient_at_that_power_factor_microvolt_per_K": {"300 K": -213, "600 K": -256, "900 K": null}, "gap_of_these_bands_eV": 5.42}, "ground_state": {"method": "r²SCAN", "program": "dft", "energy_above_hull_meV_per_atom": 0, "magnetic_order": "none"}, "notes_on_the_results": {"notes": ["The electrons are so heavy that they may hop rather than move in bands, which the calculation assumes.", "The bands have a gap of 5.42 eV, against a gap of 5.42 eV without spin–orbit coupling.", "Within 0.3 eV of their bottom, the conduction bands have minima at the zone-boundary point k = (0.5, 0, 0) (one valley, shared by 2 bands), at the zone-boundary point k = (0.5, 0.5, −0.5) (one valley, 0.01 eV higher), at the zone-boundary point k = (0.5, 0, −0.5) (one valley, 0.06 eV higher), at the zone-boundary point k = (0, 0.5, 0) (one valley, 0.10 eV higher) and further off at other points. Here k is in the reciprocal axes of the conventional cell. Valleys with a barrier of under 15 meV between them count as one. Where two bands cross, the interpolation can make the crossing look like a valley.", "The sums count the calculated bands' states within 1.2 eV of the band edges, with BoltzTraP2's limit on the Fermi function's argument (fd._FD_XMAX) set to 60. For the second set, our script finds the mean squared velocity at each energy in bins of 0.005 meV, on up to eight randomly shifted k-meshes.", "BoltzTraP2 interpolated the bands from 306 k-points that symmetry leaves distinct, and misses further points near the edges by about 1 meV. The crystal's lattice planes lie up to 11.9 Å apart, so each k-point near a band edge was put on a line of 16 across the zone, at right angles to those planes. As a check, the sums were repeated with lines of half as many, and with a Fourier series that is smoother from one line to the next, each time with other random shifts. That changes the given tables of Seebeck coefficients and conductivities by 5% or less, with a coefficient's size taken as at least 86 μV/K and at most 500. Any that it changes by over 5%, or doesn't give, is null, as is an axis's coefficient wherever its conductivity is. So is any mass or power factor that rests on one, or itself changes by over 10%, or whose best doping isn't settled.", "The highest power factor is sought among the dopings of 10¹⁷ to 10²¹ per cm³ that give the coefficient the carriers' own sign, and leave the Fermi level within 0.5 eV of the gap. At 300 and 600 K it is still rising at one of those limits."]}, "run_times": {"this_property": ["r²SCAN+SOC single point with band energies, 2 runs (32 atoms, 24 k-points): 46 s (bands at 39 k-points) and 57 s (bands at 49 k-points) on 16 vCPUs (AMD EPYC).", "r²SCAN+SOC single point with band energies, 2 runs (32 atoms, 24 k-points, bands at 132 k-points): 4.0 to 5.1 min each on 16 vCPUs (Intel Xeon).", "BoltzTraP2, band interpolation and Boltzmann transport, 3 runs (32 atoms, 30 bands): from 29 s (170 irreducible k-points) to 51 s (306 irreducible k-points) on 4 vCPUs (AMD EPYC), summing to 2.1 min.", "BoltzTraP2, band interpolation and search for valleys (32 atoms, 30 bands, 48 irreducible k-points): 3 s on 4 vCPUs (AMD EPYC).", "Together these used 3.0 vCPU-hours."]}}